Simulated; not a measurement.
{"formula": "Y3Pt2Zn4", "space_group": "C2/m", "property": "orbital make-up of the electronic states", "method": {"name": "r²SCAN, with Löwdin's projections of the states", "program": "our DFT code", "known_error": "In our tests on 61 crystals, our DFT code and VASP agreed within 0.05 eV on a centre and 1 point on a share nine times in ten, but another choice of orbitals often changes a share by 10 to 60% of itself, and typically moves a centre by 0.1 eV, or by 0.3 for an early metal's d and 0.7 for a metal's p."}, "notes": ["Our DFT code projects the states on free atoms' orbitals, made orthogonal by Löwdin's method, and our own script averages over energy, so counts and shares are approximate.", "A shell's centre is the mean energy of the middle 80% of its filled states, over all its element's atoms, and its marks are the means around their 10% and 90% points. Its count includes its share of the bonds, so a formally empty shell has one too.", "In our tests against measurement (in arXiv:1505.05245 and arXiv:2007.11150), r²SCAN put the d states of Zn and Cd 1.6 to 3.2 eV too high.", "Energies are from the Fermi level, and states are counted down to −12 eV, or −17 for Y 4d and Zn 3d. A shell may have gaps between its marks, so its centre is a mean and needn't be a level. Weight in a distant band can pull a mark far out, and the centre too.", "Densities of states are of both spins, and are converged to about 5%, except beside narrow peaks and in dips. Those at the Fermi level are averaged over about 0.1 eV, so beside a steep edge they take in its tail.", "The d shell of Y is wide enough to take in part of the neighbours' states, so its weight in the filled states and at the Fermi level can be too high.", "These states are calculated without spin–orbit coupling, which would split Pt 5d."], "caution": "Some of these results are doubtful; see the notes after them.", "values": {"filled_shells": {"Y 4d": {"electrons_per_atom": 2.3, "centre_eV": -2.47, "lower_mark_eV": -5.8, "upper_mark_eV": -0.3}, "Pt 5d": {"electrons_per_atom": 9.1, "centre_eV": -3.42, "lower_mark_eV": -4.7, "upper_mark_eV": -2.5}, "Zn 3d": {"electrons_per_atom": 9.9, "centre_eV": -7.39, "lower_mark_eV": -7.7, "upper_mark_eV": -7.0}}, "states_at_the_fermi_level_per_eV_per_atom": 0.61, "mean_states_per_eV_per_atom_in_ranges_from_the_fermi_level": {"−1.5 to 0 eV": 0.46, "−0.3 to 0 eV": 0.56, "0 to 0.3 eV": 0.63, "0 to 1.5 eV": 0.57}, "shares_at_the_fermi_level_percent": {"Y 4d": 50, "Pt 5d": 6, "Zn 3d": 1, "the rest": 44}, "states_at_the_fermi_level_per_eV_per_atom_of_its_element": {"Y 4d": 0.92, "Pt 5d": 0.17, "Zn 3d": 0.008}}, "structure": {"cell": {"a": 10.578, "b": 4.375, "c": 8.388, "beta": 113.84}, "sites": [["Y", "2a", 0, 0, 0], ["Y", "4i", 0.3189, 0, 0.3511], ["Pt", "4i", 0.4004, 0, 0.7335], ["Zn", "4i", 0.0339, 0, 0.374], ["Zn", "4i", 0.2821, 0, 0.9517]], "relaxed_in": "r²SCAN", "starting_structure": "a calculated one from the Alexandria database"}, "ground_state": {"method": "r²SCAN", "program": "our DFT code", "energy_above_hull_meV_per_atom": 41, "magnetic_order": "none"}, "notes_on_the_results": {"notes": ["Within 1.5 eV of the Fermi level the density of states, per eV and atom and averaged over about 0.1 eV, is highest (0.64) at +0.90 eV. Within 1.5 eV of the Fermi level it is lowest (0.28) at the lower end of that range.", "The rest of the states lies in shells that aren't named, such as most elements' outer s, or in no orbital, as between the atoms. At the Fermi level it is so large that the named shells are a poor description. Most metals' empty p shells aren't projected on, so their neighbours' counts and shares take in part of that weight."]}, "run_times": {"this_property": ["Our DFT code, r²SCAN single point with density of states (9 atoms, 9×9×9 k-mesh, 17×17×17 k-mesh for the density of states): 94 s on 16 vCPUs (AMD EPYC)."]}}